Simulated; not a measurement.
{"formula": "TaV2Rh", "space_group": "P4_2/mmc", "property": "relaxed structure and formation energy", "method": {"name": "r²SCAN", "program": "dft", "known_error": "On alloys and other crystals with few anions or none in our tests, it missed measured formation enthalpies by 0.05 eV per atom and volumes by 1.5% on average. Its competing phases and elements may have used any of our builds. Put on one zero, their energies agreed within 0.13 meV per atom in nine of ten, but about one magnetic run in fifty ended in another state."}, "notes": ["A learned potential took the relaxation's first steps, and DFT finished it. No distortion of lower symmetry was looked for, except any that an order of spins or orbitals brings, so the crystal may be unstable against one.", "The values with spin–orbit coupling rest on a further run, with no atom moved. All the others leave it out.", "The hull is built from a list of measured and predicted phases of these elements, in the same method. Most of those were relaxed by a learned potential and then loosely by DFT, which in a few left the potential's cell as it was.", "In our tests the cohesive energies of 22 transition metals missed by 0.4 eV per atom on average, and a compound carries its elements' errors in proportion.", "The states at the Fermi level are averaged over about 0.1 eV.", "The formation energy is relative to bcc Ta, bcc V and fcc Rh.", "Our list of phases has no other structure of this formula, so none was compared."], "values": {"formation_energy_eV_per_atom": -0.288, "energy_above_hull_meV_per_atom": 79, "cohesive_energy_eV_per_atom": 5.97, "band_gap_eV": 0.0, "states_at_fermi_level_per_eV_per_atom": 0.57, "unenhanced_sommerfeld_coefficient_mJ_per_K2_per_mol_of_atoms": 1.34, "density_g_per_cm3": 10.88, "volume_Å3_per_atom": 14.72, "magnetic_order": "none", "formation_energy_with_spin_orbit_eV_per_atom": -0.29, "band_gap_with_spin_orbit_eV": 0.0, "states_at_fermi_level_with_spin_orbit_per_eV_per_atom": 0.58, "dimensions_of_bonding": 3, "is_polar": false, "nearest_neighbours_Å": {"V–V": 2.4, "Ta–Ta": 2.51, "V–Rh": 2.7}, "neighbours": {"Ta": "2 Ta at 2.51 Å, 4 Rh at 2.73 Å and 8 V at 2.99 Å", "V": "6 V (1 at 2.40, 1 at 2.44 and 4 at 3.03 Å), 4 Rh (2 at 2.70 and 2 at 2.79 Å) and 4 Ta at 2.99 Å", "Rh": "8 V (4 at 2.70 and 4 at 2.79 Å) and 4 Ta at 2.73 Å [icosahedron]"}, "lowest_mixture_of_other_formulas": [{"formula": "Ta2V3Rh", "space_group": "P6_3/mmc", "share_of_atoms": 0.625, "formation_energy_eV_per_atom": -0.314, "structure_is_by_analogy": true}, {"formula": "V3Rh", "space_group": "Pm-3n", "share_of_atoms": 0.25, "formation_energy_eV_per_atom": -0.365, "structure_is_from": "the Materials Project"}, {"formula": "TaRh2", "space_group": "I4_1/amd", "share_of_atoms": 0.125, "formation_energy_eV_per_atom": -0.633, "structure_is_from": "our own calculations"}], "energy_above_that_mixture_meV_per_atom": 79}, "structure": {"cell": {"a": 4.842, "c": 5.021}, "sites": [["Ta", "2e", 0, 0, 0.25], ["V", "4k", 0.2517, 0.5, 0.5], ["Rh", "2c", 0, 0.5, 0]], "relaxed_in": "r²SCAN", "before_relaxation": {"source": "a calculated one from the Open Quantum Materials Database", "space_group": "P4_2/mmc", "cell": {"a": 4.849, "c": 5.051}, "sites": [["Ta", "2e", 0, 0, 0.25], ["V", "4k", 0.2518, 0.5, 0.5], ["Rh", "2c", 0, 0.5, 0]]}}, "notes_on_the_results": {"notes": ["No lower state came from starting with parallel or opposed spins."]}, "run_times": {"relaxation_and_ground_state": ["The learned potential PET-OMat, first guess at the structure, which DFT may not use (8 atoms): 7 s on 4 vCPUs (AMD EPYC).", "r²SCAN single point, 11 runs: from 8 s (8 atoms, 250 k-points, light settings) to 48 s (16 atoms, 5×5×5 k-mesh, spin-polarised, light settings) on 4 vCPUs (Intel Xeon), summing to 4.5 min.", "r²SCAN relaxation (8 atoms, 320 k-points, 6 steps): 24 s on 4 vCPUs (Intel Xeon).", "r²SCAN single point with band energies (8 atoms, 360 k-points, bands at 193 k-points): 26 s on 4 vCPUs (Intel Xeon).", "r²SCAN single point with density of states (8 atoms, 216 k-points, 1,728-point k-mesh for the density of states): 25 s on 4 vCPUs (Intel Xeon).", "r²SCAN+SOC single point with density of states (8 atoms, 216 k-points, 1,728-point k-mesh for the density of states): 25 s on 16 vCPUs (Intel Xeon).", "Together these used 30 vCPU-minutes."]}}